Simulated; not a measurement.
{"formula": "BiSbTe3", "space_group": "P2/m", "property": "a dopant's or impurity's charge states, levels and formation energy", "of": {"defect": "interstitial Si"}, "series": ["Guests between the atoms in BiSbTe3 (P2/m)", "Si between the atoms in different crystals"], "results": {"r²SCAN+rVV10": {"method": {"name": "r²SCAN+rVV10 supercell at one k-point, searched from several starting structures in PBEsol, with more supplied afterwards, corrected for its size, and set against HSE06's band edges, with the energies of the states that are stable or nearly so from a larger supercell of 100 atoms at four k-points", "program": "VASP 6.6.1 for the supercells and the alignment of the band edges, and our DFT code for the host's permittivities, gap in HSE06 and competing phases, with our own scripts for the search, the relaxations and the size correction", "known_error": "As it's run here, against 10 measured levels of interstitials (all in Si or Ge), this method was 0.08 eV off on average, or 7% of the gap (18% at worst), where guessing mid-gap is 27% off. Any that it didn't find in the gap (2) count as at its edge. That passed our mark. For impurities of all sorts it missed our pass mark in Ge, since it lacked over a fifth of the levels and it often mistook the change from one guest to another: 29 levels were 24% of the gap off on average, and mostly too high. The tests of the method as it's run here weren't blind: the calculation, and our rules for which values count, were refined after results on those cases had been seen, though nothing was fitted to them. Formation energies were checked only for 8 interstitial 3d metals in Si, and were 0.43 eV (16%) from measured ones on average, and mostly too low.", "formation_energies": "They are VASP's, all lowered by 0.09 eV, which is our DFT code's difference from it on single points at a charge of +2, each with its own elements. That is because VASP's PAW files here are lighter."}, "values": {"host_band_gap_in_HSE06_eV": 0.6, "stable_charges": [4, 2, 1, 0], "further_charges_may_be_stable": true, "transition_levels": [{"charges": "+4/+2", "above_valence_band_eV": 0.18, "below_conduction_band_eV": 0.43}, {"charges": "+2/+1", "rests_on": "a hydrogen-like model with r²SCAN's band mass", "above_valence_band_eV": 0.6, "below_conduction_band_eV": 0.0, "kind": "shallow donor"}, {"charges": "+1/0", "rests_on": "a hydrogen-like model with r²SCAN's band mass", "above_valence_band_eV": 0.6, "below_conduction_band_eV": 0.0, "kind": "shallow donor"}], "formation_energy_with_fermi_level_at_valence_band_top_eV": {"+4": 0.52, "+3": 0.95, "+2": 0.88, "+1": 1.48, "0": 2.08}, "formation_energy_with_fermi_level_in_mid_gap_eV": 1.48, "growth_for_these_energies": {"favours_the_defect": "most", "chemical_potentials_from_elements_at_0_K_eV": {"Si": -0.1}, "in_equilibrium_with": ["elemental Sb", "solid Sb₂Te₃ from the Materials Project", "solid Bi₂Te₃ from the Materials Project", "solid BiSiTe₃ from OQMD"]}, "capture_of_a_carrier": {"check_of_the_relaxation_energy": {"method": "r²SCAN+rVV10 in VASP, on its own structures, corrected for each cell's size", "in_the_first_supercell_at_one_k_point_eV": 0.19, "in_100_atoms_with_four_k_points_eV": 0.17}, "charge_before": 3, "captures": "hole", "zero_phonon_line_eV": 0.43, "relaxation_energy_eV": 0.19, "mean_phonon_energy_meV": null, "huang_rhys_factor": null, "classical_barrier_to_nonradiative_capture_eV": 0.08, "emission_peak_if_radiative_eV": 0.24, "emission_width_at_300_K_eV": null}}, "bader_charges": {"method": "Bader's partition of r²SCAN+rVV10's density in our DFT code, on VASP's structures and spins, in units of e. They are usually much smaller than formal charges.", "by_the_cell's_charge": {"+4": {"guest": 0.92, "nearest_neighbours": [{"element": "Te", "count": 4, "mean_charge": -0.41, "in_the_perfect_crystal": -0.39}]}, "+2": {"guest": 0.63, "nearest_neighbours": [{"element": "Sb", "count": 1, "mean_charge": 0.49, "in_the_perfect_crystal": 0.6}, {"element": "Te", "count": 3, "mean_charge": -0.53, "in_the_perfect_crystal": -0.58}]}}}, "second_code": {"method": "Our DFT code repeated the stable states in r²SCAN+rVV10 as single points on VASP's structures and spins, with its own PAW files and its own energies of the elements. It then searched each for a lower electronic state, with the spin free and the atoms held. The structures, the band edges, any change in a larger supercell and any hydrogen-like estimate are taken from the first calculation, so those aren't checked.", "levels_above_valence_band": {"(+4/+2)": {"VASP_eV": 0.18, "dft_eV": 0.18, "difference_as_percent_of_the_gap": 1.2}}, "formation_energy_from_the_elements_in_mid_gap": {"VASP_eV": 1.48, "dft_eV": 1.39, "difference_as_percent": -6.1}, "search_by_charge": {"+4": "It found no state more than 0.05 eV lower.", "+2": "It found no state more than 0.05 eV lower."}}}, "HSE06": {"method": {"name": "HSE06 supercell at one k-point, with the atoms relaxed from where r²SCAN+rVV10 left them after a search in PBEsol, and from the structures that were supplied afterwards, and corrected for its size, with r²SCAN+rVV10's changes of energy in a larger supercell of 100 atoms at four k-points", "program": "Our DFT code, after the semilocal runs in VASP 6.6.1, with our own scripts for the search, the relaxations and the size correction", "known_error": "As it's run here, against 9 measured levels of interstitials (all in Si or Ge), this method was 0.13 eV off on average, or 12% of the gap (28% at worst), where guessing mid-gap is 26% off. Any that it didn't find in the gap (2) count as at its edge. That missed our pass mark, since it lacked over a fifth of the levels. It gave no value for 1 more. For impurities of all sorts it missed our pass mark in Ge, since it lacked over a fifth of the levels and it often mistook the change from one guest to another: 30 levels were 24% of the gap off on average, and mostly too high. The tests of the method as it's run here weren't blind: the calculation, and our rules for which values count, were refined after results on those cases had been seen, though nothing was fitted to them."}, "values": {"host_band_gap_eV": 0.63, "stable_charges": [4, 2, 1, 0], "further_charges_may_be_stable": true, "transition_levels": [{"charges": "+4/+2", "above_valence_band_eV": 0.23, "below_conduction_band_eV": 0.41}, {"charges": "+2/+1", "rests_on": "a hydrogen-like model with r²SCAN's band mass", "above_valence_band_eV": 0.63, "below_conduction_band_eV": 0.0, "kind": "shallow donor"}, {"charges": "+1/0", "rests_on": "a hydrogen-like model with r²SCAN's band mass", "above_valence_band_eV": 0.63, "below_conduction_band_eV": 0.0, "kind": "shallow donor"}]}}, "DD-RSH-CAM": {"method": {"name": "DD-RSH-CAM supercell at one k-point, with the atoms relaxed from where r²SCAN+rVV10 left them after a search in PBEsol, and from the structures that were supplied afterwards, and corrected for its size, with r²SCAN+rVV10's changes of energy in a larger supercell of 100 atoms at four k-points", "program": "Our DFT code, after the semilocal runs in VASP 6.6.1, with our own scripts for the search, the relaxations and the size correction", "known_error": "As it's run here, against 9 measured levels of interstitials (all in Si or Ge), this method was 0.23 eV off on average, or 20% of the gap (54% at worst), and mostly too high, where guessing mid-gap is 26% off. Any that it didn't find in the gap (2) count as at its edge. That missed our pass mark, since it lacked over a fifth of the levels. It gave no value for 1 more. For impurities of all sorts it missed our pass mark in Ge, since it lacked over a fifth of the levels and it often mistook the change from one guest to another: 30 levels were 23% of the gap off on average, and mostly too high. The tests of the method as it's run here weren't blind: the calculation, and our rules for which values count, were refined after results on those cases had been seen, though nothing was fitted to them."}, "values": {"host_band_gap_eV": 0.47, "stable_charges": [4, 2, 1, 0], "further_charges_may_be_stable": true, "transition_levels": [{"charges": "+4/+2", "above_valence_band_eV": 0.09, "below_conduction_band_eV": 0.38}, {"charges": "+2/+1", "rests_on": "a hydrogen-like model with r²SCAN's band mass", "above_valence_band_eV": 0.47, "below_conduction_band_eV": 0.0, "kind": "shallow donor"}, {"charges": "+1/0", "rests_on": "a hydrogen-like model with r²SCAN's band mass", "above_valence_band_eV": 0.47, "below_conduction_band_eV": 0.0, "kind": "shallow donor"}]}}}, "agreement": "The functionals r²SCAN+rVV10, HSE06 and DD-RSH-CAM agree that this defect can turn positive (a donor level), and that it is stable at a charge of +4, +2, +1 and 0. A level counts here however deep it is, and needn't dope the crystal. Further charges may be stable in each. Of the levels that can be compared, (+4/+2) differs most: r²SCAN+rVV10, HSE06 and DD-RSH-CAM put it 30%, 37% and 19% of the way up their gaps, and differ by 18% of the gap. These results aren't independent: they share the structures that were supplied, the hybrids otherwise start from r²SCAN+rVV10's structures and spins, or from each other's, and try no other charge, and r²SCAN+rVV10 takes HSE06's band edges.", "formation_energy_from_the_elements_in_mid_gap": {"about": "The guest comes from its element at 0 K, and any atom that it replaces returns to its own, so no compound limits their chemical potentials. The Fermi level is in the middle of HSE06's gap, and each method has its own lowest charge there. The elements have r²SCAN's structures and magnetic orders in each method, but for weak moments and moves worth under 0.05 eV, and any change that r²SCAN found in a larger supercell is added in each. Unless it's noted otherwise, the r²SCAN and rev-vdW-DF2 values are VASP's, shifted by our DFT code's difference from it on single points in r²SCAN. The HSE06 value comes from the same code and supercells as its levels, with no dispersion forces. The rev-vdW-DF2 value comes from single points in VASP on r²SCAN's structures and spins, at each charge within 0.5 eV of the lowest in r²SCAN. HSE06's and rev-vdW-DF2's formation energies haven't been checked against measurements.", "r²SCAN+rVV10": {"program": "VASP, shifted towards our DFT code", "charge": 2, "energy_eV": 1.39}, "HSE06": {"program": "our DFT code", "charge": 2, "energy_eV": 1.26, "by_charge_with_fermi_level_at_valence_band_top_eV": {"+4": 0.17, "+2": 0.63}}, "rev-vdW-DF2": {"program": "VASP, shifted towards our DFT code", "charge": 2, "energy_eV": 1.48}, "agreement": {"on_the_sign": "they agree", "spread_eV": 0.22, "spread_as_percent_of_the_mean_size": 16}}, "explaining_quantities": {"about": "These are for the first supercell, and the charges that came out stable, except those whose energy is only an estimate. Each functional relaxes from the last one's structure, and stops once it's predicted to gain under 8 meV more (16 in r²SCAN, after its first step), so distances may be a few hundredths of an Å off its own minimum, or still the last one's. One k-point can split bonds that should be equal, by as much as 6% for a soft centre in a narrow gap, and so a splitting of that size doesn't show a real distortion. A guest's move off its site may be false too. Orbitals are Kohn–Sham ones at the supercell's one k-point, which misses the band edges, and count from that functional's own valence-band top with no correction for the cell's charge, so they aren't transition levels. The nearest atoms needn't all be bonded.", "host_band_edges_on_r²SCAN+rVV10's_structure_with_the_mean_potentials_aligned": {"r²SCAN+rVV10": {"valence_band_top_eV": 0.0, "conduction_band_bottom_eV": 0.44}, "HSE06": {"valence_band_top_eV": -0.16, "conduction_band_bottom_eV": 0.44}}, "host_static_permittivity_in_r²SCAN_principal_values": [27.1, 157.0, 159.9], "r²SCAN+rVV10": {"moments_and_shares": "within VASP's atomic spheres", "by_charge": {"+4": {"nearest_atoms_Å": {"Te": [2.49, 2.51, 2.53, 2.56]}, "largest_move_of_a_host_atom_Å": 0.39, "the_cell's_moment_μB": 0, "highest_filled_orbital": {"eV": -0.3, "percent_on_the_guest": 0}, "lowest_empty_orbital": {"eV": 0.47, "percent_on_the_guest": 9}}, "+2": {"nearest_atoms_Å": {"Te": [2.55, 2.55, 2.56], "Sb": [2.64]}, "largest_move_of_a_host_atom_Å": 1.75, "the_cell's_moment_μB": 0, "highest_filled_orbital": {"eV": -0.19, "percent_on_the_guest": 1}, "lowest_empty_orbital": {"eV": 0.68, "percent_on_the_guest": 1}}}}, "HSE06": {"moments_and_shares": "Hirshfeld's and Voronoi's, in our DFT code", "by_charge": {"+4": {"nearest_atoms_Å": {"Te": [2.48, 2.49, 2.51, 2.54]}, "largest_move_of_a_host_atom_Å": 0.36, "the_cell's_moment_μB": 0, "highest_filled_orbital": {"eV": -0.29, "percent_on_the_guest": 1}, "lowest_empty_orbital": {"eV": 0.84, "percent_on_the_guest": 5}}, "+2": {"nearest_atoms_Å": {"Te": [2.53, 2.53, 2.54], "Sb": [2.63]}, "largest_move_of_a_host_atom_Å": 1.75, "the_cell's_moment_μB": 0, "highest_filled_orbital": {"eV": -0.17, "percent_on_the_guest": 1}, "lowest_empty_orbital": {"eV": 0.96, "percent_on_the_guest": 1}}}}, "DD-RSH-CAM": {"moments_and_shares": "Hirshfeld's and Voronoi's, in our DFT code", "by_charge": {"+4": {"nearest_atoms_Å": {"Te": [2.5, 2.51, 2.52, 2.55]}, "largest_move_of_a_host_atom_Å": 0.38, "the_cell's_moment_μB": 0, "highest_filled_orbital": {"eV": -0.31, "percent_on_the_guest": 1}, "lowest_empty_orbital": {"eV": 0.59, "percent_on_the_guest": 6}}, "+2": {"nearest_atoms_Å": {"Te": [2.54, 2.55, 2.56], "Sb": [2.65]}, "largest_move_of_a_host_atom_Å": 1.76, "the_cell's_moment_μB": 0, "highest_filled_orbital": {"eV": -0.19, "percent_on_the_guest": 1}, "lowest_empty_orbital": {"eV": 0.77, "percent_on_the_guest": 1}}}}}, "structure": {"host": {"relaxed_in": "r²SCAN+rVV10", "relaxed_by": "our DFT code", "cell": {"a": 7.526, "b": 4.339, "c": 10.692, "beta": 103.61}, "sites": [["Bi", "2m", 0.3967, 0, 0.1951], ["Sb", "2n", 0.1013, 0.5, 0.8084], ["Te", "1a", 0, 0, 0], ["Te", "1e", 0.5, 0.5, 0], ["Te", "2m", 0.2064, 0, 0.646], ["Te", "2n", 0.2771, 0.5, 0.3604]], "starting_structure": "an ordered model of a disordered alloy, made by putting other elements into a structure from the Materials Project or the Crystallography Open Database and relaxing it with the learned potential PET-OMat"}, "defect_in_r²SCAN+rVV10": {"supercell_vectors_Å": [[-7.526, 8.678, 0.004], [5.016, 4.339, 10.388], [2.51, 8.678, -10.393]], "the_16_nearest_atoms_from_the_guest_by_charge_Å": {"+4": [["Te", 0.05, 0.02, 2.49], ["Te", 1.23, -2.04, -0.8], ["Te", 1.25, 2.05, -0.79], ["Te", -2.46, 0.03, -0.73], ["Bi", -1.28, 2.22, -2.59], ["Bi", -1.37, -2.22, -2.64], ["Sb", 2.58, -0.01, -2.73], ["Te", -0.06, 0.0, -4.55], ["Te", 3.66, -2.11, 2.15], ["Bi", -1.45, -2.29, 3.92], ["Te", -0.07, -4.33, 2.07], ["Te", 3.7, 2.18, 2.15], ["Te", -0.01, 4.33, 2.08], ["Sb", 2.77, 0.06, 3.94], ["Bi", -1.44, 2.34, 3.96], ["Te", 4.89, 0.01, -0.79]], "+2": [["Te", -1.18, 2.03, 0.98], ["Te", -1.17, -2.05, 0.96], ["Te", 2.38, 0.01, 0.94], ["Sb", 0.04, 0.03, -2.64], ["Bi", 1.25, -2.15, 3.12], ["Te", 1.27, -2.64, -2.75], ["Te", -2.87, -0.04, -2.81], ["Sb", -2.51, 0.0, 3.21], ["Bi", 1.28, 2.18, 3.2], ["Te", 1.41, 2.7, -2.72], ["Bi", -3.8, 2.16, -0.92], ["Sb", 0.05, 4.44, -0.85], ["Bi", 3.81, 2.21, -0.99], ["Bi", 3.79, -2.26, -1.0], ["Sb", -0.04, -4.46, -0.88], ["Bi", -3.85, -2.25, -0.97]]}}}, "notes": {"on all the methods": ["Charges from +4 to 0 were calculated, in a supercell of 50 atoms whose images lie 11.5 Å apart. There, at one mean-value k-point, away from Γ, VASP relaxed 190 defect structures with PBEsol, and then, with r²SCAN+rVV10, the best at each charge that the defect held. A relaxation stops, often at its first step in the second functional, once it is predicted to gain under 4 meV more in the first or 8 meV in the second (16 after its first step), and that gain is counted. One that runs out of steps may have up to 50 meV left. The size correction (after Kumagai and Oba) uses a static permittivity of 27 to 160 by axis. Across a direct gap of only 0.47 eV that permittivity may be too large, and so the correction too small. It may also be unconverged. Of the structures in PBEsol, 120 began from random places, at charges of +4, +3, +2, +1 and 0, and 26 of these came to no usable end. An earlier best structure at each such charge was also relaxed further in PBEsol, towards a tolerance of 0.2 meV. Where PBEsol left other forms near the best there, the lowest few were relaxed in r²SCAN+rVV10 too. Last, nine in PBEsol began from the best structure of a nearby charge. That stage, with its finds carried to nearby charges, lowered the first supercell's own state by 0.17 eV at 0. Since the first supercell's size can decide between close structures, five more of them, at charges of +2 and 0, were relaxed in r²SCAN+rVV10 in a larger one too. No clearly lower state came of that. After all that, two more structures were supplied, since other runs of ours suggested a lower state or a further stable charge. At +3 and +2 there were two that we had reached by relaxations, at this charge or others, from a structure that our searches by DFT had found for another guest in this crystal. Each was relaxed in r²SCAN+rVV10 in the first supercell and, if it was sound there, in the larger one, which decides. That lowered r²SCAN+rVV10's own state by 0.34 eV at +2. At +3 it came to no usable end in r²SCAN+rVV10. Each form that we had reached so was also tried in PBEsol at any nearby charge where it seemed promising, and only the best were supplied.", "No run was made at a negative charge, since the search stops where PBEsol shows no level of the defect's own for more electrons, so such a state isn't ruled out. That near the valence-band top, and at so high a charge, (+4/+2) may not lie in the gap at all, given the error of the correction for the cell's size.", "But for what was supplied, only its likeliest places and some random ones were calculated, so a lower one may have been missed.", "A guest that takes a host atom's site, and leaves that atom between the others, can count as this defect too, but the search often misses such forms. The values aren't compared with those of the two as separate defects, which may cost less.", "Only the nearest neighbours are listed, so longer bonds may be left out.", "Every value leaves out spin–orbit coupling, which in r²SCAN+rVV10 narrows the host's gap by 0.35 eV (78%).", "The host was relaxed with its symmetry kept. On a coarser k-mesh that both codes took, VASP's gap with the supercell's PAW files differs from our DFT code's in HSE06 by −0.069 eV (−11.4%), and in DD-RSH-CAM by −0.055 eV (−11.9%). The conduction-band bottom is set by our DFT code's gap, so depths below it from VASP's cells would change by as much against VASP's own.", "DD-RSH-CAM's share of exact exchange comes from the electronic permittivity in r²SCAN, and wasn't made self-consistent. Fitted to the screening in the random-phase approximation on r²SCAN's bands, its inverse range is 1.17 Å⁻¹.", "Spin–orbit coupling closes the host's gap in r²SCAN, or nearly does, and may invert its bands, so that gap's change may understate how far the edges move.", "The search can still miss a lower structure. In 91 settled defects of a random sample, twelve further random starting structures at each charge that they held lowered the least energy at some Fermi level by over 0.1 eV in 11, in r²SCAN's first supercell. The median of those falls was 0.4 eV (17% of the gap), and the largest 1.9 eV. Counting unstable charges too, 27 of 424 states fell by over 0.1 eV. This record's search had one more round than was tested there, and how often that still misses a structure wasn't measured.", "At a charge of 0, the search's last stage replaced its earlier state, for a gain of under 0.5 eV. That earlier state could still be the lower in a larger supercell or a hybrid.", "To scale any error here, 0.1 eV is 17% of this crystal's gap in HSE06. The tests and other runs of ours that the methods' notes cite mostly used earlier builds of the programs."], "on r²SCAN+rVV10": ["Aligned by the mean electrostatic potential, HSE06's valence-band top lies 0.16 eV below r²SCAN+rVV10's, and its conduction-band bottom 0.01 eV above r²SCAN+rVV10's, whose gap is 0.44 eV with the supercell's settings. Unless it is said below, a deep level stays put while those edges move, so its depth changes by that edge's shift.", "With r²SCAN+rVV10, VASP also relaxed the states that are stable or nearly so in a larger supercell, of 100 atoms whose images lie 15.1 Å apart, and corrected them likewise. That changed their energies by +0.03 eV at +4, −0.01 eV at +3, +0.13 eV at +2 and +0.36 eV at 0. In that cell they and the perfect crystal were last relaxed with four k-points in place of one, which by itself changed their energies by up to 0.06 eV. One more state was run in that cell, but at a charge of +1 in a form that isn't r²SCAN+rVV10's stable one, a carrier that was held in the first cell didn't stay localised there by our test, which can be too strict, so its energy is less sure. The results include those changes, while the structures and the relaxation that follows a capture are the first cell's. Any other charge takes the change of the nearest one that was repeated. Counting from the valence-band top, the first cell alone gave (+4/+2) at 0.13 eV; (+2/+1) shallow, under 0.01 eV from the conduction-band bottom by a hydrogen-like model; (+1/0) shallow, under 0.01 eV from the conduction-band bottom by a hydrogen-like model. A still larger cell might move the formation energy by up to as much again, either way.", "The level (+4/+2) takes more than one electron at once (negative U), and there the charge +3 lies 0.25 eV higher. The level (+2/+1) is shallow: no deeper state of its electron was found by a search that began in PBEsol, and a hydrogen-like model with a calculated band mass of 0.17 free-electron masses binds it by under 0.01 eV. The level (+1/0) is shallow: no deeper state of its electron was found by a search that began in PBEsol, and a hydrogen-like model with a calculated band mass of 0.17 free-electron masses binds it by under 0.01 eV.", "At a charge of +2, it has 3 Te at 2.55 Å and 1 Sb at 2.64 Å, and one Sb atom has moved 1.7 Å away from it. At a charge of +4, it has 4 Te at 2.49 to 2.56 Å.", "At a charge of 0 it or the atoms near it can rearrange, but the best such structure that was found misses being stable by 0.35 eV where it comes nearest: it has 2 Te at 2.46 to 2.61 Å, 1 Sb at 2.65 Å and 1 Bi at 2.79 Å, and one Te atom has moved 1.4 Å away from it, and two Te have formed a bond of 3.27 Å.", "These energies put the crystal 2 meV per atom above its competing phases of other formulas, which is within the functional's error, so it is taken as level with them, which narrows the chemical potentials' range or fixes them. From its element at 0 K, whatever else that would form, it costs 0.10 eV less.", "At a charge of +3 the defect can capture a hole from the valence-band top, which frees 0.43 eV. The atoms then move, by 2.8 amu^½ Å in mass-weighted distance, and give 0.19 eV to phonons, so the emission peaks at 0.24 eV. Of that relaxation, 0.06 eV is the correction for the cell's size, mostly for the ions' polarisation beyond it. The motion and its forces are only those within the cell. The two states' parabolas cross 0.08 eV up, which is the classical barrier to capture without light. Any error in HSE06's gap passes into these energies. This capture is at the level (+4/+3), 0.43 eV above the valence-band top and 0.17 eV below the conduction-band bottom. That isn't among the levels above, since the state at a charge of +3 misses being stable by 0.25 eV where it comes nearest. In that state, with one unpaired electron and 32% of the atoms' spin on one Sb, one Si and one Te, it has 4 Te at 2.51 to 2.62 Å. With the atoms held, the captured hole's level lies near its band as the supercell's own run has that, which needn't be at the edge from which these energies count. So it may be mixed with that band's states, which would weaken the forces, and the phonons' energy, the Huang–Rhys factor and any emission's width aren't settled. In our tests of an earlier version of this method in GaN, emission peaks were 0.15 to 0.9 eV too low, or 4 to 26% of its gap.", "The chemical potentials rest on energies at 0 K in r²SCAN+rVV10, by our DFT code, of the elements, the host and any competing phases, each relaxed within its symmetry and searched for lower magnetic states in small cells. Those phases were picked from lists of known and predicted crystals by earlier calculations and learned potentials' estimates, so one may have been missed. Unmeasured cells that seem to be only the host with a little of the guest weren't counted.", "The potentials depend on a compound of which our lists have no measured structure. If it isn't really so stable, the defect would usually cost less."], "on HSE06": ["Our DFT code then relaxed the perfect cell and seven of the defect's structures in HSE06, on the same lattice but without dispersion forces. The perfect cell's atoms moved by up to 0.05 Å, which gained 0.05 eV, and the defect's structures were given the same moves beforehand. The valence-band top and the gap of 0.63 eV are HSE06's by our DFT code for the crystal's own cell, whose atoms were relaxed likewise, but on a k-mesh and with its symmetry kept. That widened the gap by 0.03 eV.", "At each structure's end our DFT code searched for a lower electronic state, with the net spin free. The atoms were held in that search, so it can miss a state that is lower only once they have moved. For the states that count it found none more than 0.03 eV lower.", "Last, this hybrid relaxed the defect straight from each supplied structure. At +2 that gave the state that counts, whose gain on relaxing is from there. At +3 that came to no usable end.", "With r²SCAN+rVV10, VASP also relaxed the states that are stable or nearly so in a larger supercell, of 100 atoms whose images lie 15.1 Å apart, and corrected them likewise. That changed their energies by +0.03 eV at +4, −0.01 eV at +3, +0.13 eV at +2 and +0.36 eV at 0. In that cell they and the perfect crystal were last relaxed with four k-points in place of one, which by itself changed their energies by up to 0.06 eV. One more state was run in that cell, but at a charge of +1 in a form that isn't r²SCAN+rVV10's stable one, a carrier that was held in the first cell didn't stay localised there by our test, which can be too strict, so its energy is less sure. HSE06 wasn't run in that cell, and its energies at those charges are given the same changes. Any other charge takes the change of the nearest one that was repeated.", "As the Fermi level rises through the gap, the defect's charge goes from +4 to +2, then +1, then 0. (+4/+2) lies 0.23 eV above the valence-band top and 0.41 eV below the conduction-band bottom. It takes more than one electron at once (negative U), and there the charge +3 lies 0.33 eV higher. (+2/+1) is shallow: no deeper state of its electron was found, and a hydrogen-like model with a calculated band mass of 0.17 free-electron masses binds it by under 0.01 eV. (+1/0) is shallow: no deeper state of its electron was found, and a hydrogen-like model with a calculated band mass of 0.17 free-electron masses binds it by under 0.01 eV. No negative state was found to be stable in the gap.", "Counting from the valence-band top, the study from r²SCAN+rVV10's energies, in HSE06's gap of 0.60 eV on r²SCAN's structure, has (+4/+2) at 0.18 eV; (+2/+1) shallow, under 0.01 eV from the conduction-band bottom by a hydrogen-like model; (+1/0) shallow, under 0.01 eV from the conduction-band bottom by a hydrogen-like model.", "At a charge of +2, it has 3 Te at 2.53 Å and 1 Sb at 2.63 Å, and one Sb atom has moved 1.8 Å away from it. At a charge of +4, it has 4 Te at 2.48 to 2.54 Å.", "At a charge of 0 it can rearrange, but the best such structure that was found misses being stable by 0.35 eV where it comes nearest: it has 2 Te at 2.45 to 2.57 Å, 1 Sb at 2.64 Å and 1 Bi at 2.77 Å, and one Te atom has moved 1.5 Å away from it, and two Te have formed a bond of 3.29 Å.", "The defect's own relaxation in HSE06 gained 0.06 eV at +4, 0.07 eV at +3, 0.02 eV at +2, 0.03 eV at +1 and 0.08 eV at 0.", "A shallow level's depth isn't the hybrid's own, since the model takes the mass and permittivity that the study in r²SCAN used."], "on DD-RSH-CAM": ["Our DFT code then relaxed the perfect cell and seven of the defect's structures in DD-RSH-CAM, on the same lattice but without dispersion forces. The perfect cell's atoms moved by up to 0.02 Å, which gained 0.00 eV, and the defect's structures were given the same moves beforehand. The valence-band top and the gap of 0.47 eV are DD-RSH-CAM's by our DFT code for the crystal's own cell, whose atoms were relaxed likewise, but on a k-mesh and with its symmetry kept. That widened the gap by 0.01 eV. DD-RSH-CAM's share of exact exchange falls from 100% at short range to 3% at long range, which is the inverse of the crystal's electronic permittivity, and is half way between at 0.4 Å.", "At each structure's end our DFT code searched for a lower electronic state, with the net spin free. The atoms were held in that search, so it can miss a state that is lower only once they have moved. For the states that count it found none more than 0.03 eV lower.", "Last, this hybrid relaxed the defect straight from each supplied structure. At +2 that gave the state that counts, whose gain on relaxing is from there. At +3 that came to no usable end.", "With r²SCAN+rVV10, VASP also relaxed the states that are stable or nearly so in a larger supercell, of 100 atoms whose images lie 15.1 Å apart, and corrected them likewise. That changed their energies by +0.03 eV at +4, −0.01 eV at +3, +0.13 eV at +2 and +0.36 eV at 0. In that cell they and the perfect crystal were last relaxed with four k-points in place of one, which by itself changed their energies by up to 0.06 eV. One more state was run in that cell, but at a charge of +1 in a form that isn't r²SCAN+rVV10's stable one, a carrier that was held in the first cell didn't stay localised there by our test, which can be too strict, so its energy is less sure. DD-RSH-CAM wasn't run in that cell, and its energies at those charges are given the same changes. Any other charge takes the change of the nearest one that was repeated.", "As the Fermi level rises through the gap, the defect's charge goes from +4 to +2, then +1, then 0. (+4/+2) lies 0.09 eV above the valence-band top and 0.38 eV below the conduction-band bottom. It takes more than one electron at once (negative U), and there the charge +3 lies 0.26 eV higher. (+2/+1) is shallow: no deeper state of its electron was found, and a hydrogen-like model with a calculated band mass of 0.17 free-electron masses binds it by under 0.01 eV. (+1/0) is shallow: no deeper state of its electron was found, and a hydrogen-like model with a calculated band mass of 0.17 free-electron masses binds it by under 0.01 eV. No negative state was found to be stable in the gap.", "Counting from the valence-band top, the study from r²SCAN+rVV10's energies, in HSE06's gap of 0.6 eV, has (+4/+2) at 0.18 eV; (+2/+1) shallow, under 0.01 eV from the conduction-band bottom by a hydrogen-like model; (+1/0) shallow, under 0.01 eV from the conduction-band bottom by a hydrogen-like model. That puts (+4/+2) 0.43 eV below HSE06's conduction-band bottom.", "At a charge of +2, it has 3 Te at 2.55 Å and 1 Sb at 2.65 Å, and one Sb atom has moved 1.8 Å away from it. At a charge of +4, it has 4 Te at 2.50 to 2.55 Å.", "At a charge of 0 it can rearrange, but the best such structure that was found misses being stable by 0.40 eV where it comes nearest: it has 2 Te at 2.47 to 2.60 Å, 1 Sb at 2.65 Å and 1 Bi at 2.78 Å, and one Te atom has moved 1.5 Å away from it, and two Te have formed a bond of 3.23 Å.", "The defect's own relaxation in DD-RSH-CAM gained 0.02 eV at +4, 0.02 eV at +3, 0.01 eV at +2, 0.01 eV at +1 and 0.02 eV at 0.", "A shallow level's depth isn't the hybrid's own, since the model takes the mass and permittivity that the study in r²SCAN used."]}, "run_times": ["HSE06 single point, with a search for lower states, in our DFT code (50 atoms): 13 s on one H100.", "HSE06 relaxation, with a search for lower states, in our DFT code, 6 runs (50 to 51 atoms): 161 to 731 s each on 8 vCPUs (AMD EPYC, Intel Xeon).", "HSE06 band edges of the host in our DFT code (10 atoms): 12 s on 16 vCPUs (AMD EPYC).", "HSE06 relaxation of the host's own cell in our DFT code (10 atoms): 47 s on 8 vCPUs (AMD EPYC).", "HSE06 band edges of the host in our DFT code (10 atoms): 24 s on 8 vCPUs (AMD EPYC).", "DD-RSH-CAM single point, with a search for lower states, in our DFT code (50 atoms): 219 s on 8 vCPUs (AMD EPYC).", "DD-RSH-CAM relaxation, with a search for lower states, in our DFT code, 6 runs (50 to 51 atoms): 155 to 2,489 s each on 8 vCPUs (AMD EPYC, Intel Xeon).", "DD-RSH-CAM band edges of the host in our DFT code (10 atoms): 14 s on 16 vCPUs (AMD EPYC).", "DD-RSH-CAM relaxation of the host's own cell in our DFT code (10 atoms): 58 s on 8 vCPUs (AMD EPYC).", "DD-RSH-CAM band edges of the host in our DFT code (10 atoms): 74 s on 8 vCPUs (Intel Xeon).", "HSE06 relaxation, with a search for lower states, in our DFT code, 2 runs (51 atoms): 16 to 22 s each on one H100.", "DD-RSH-CAM relaxation, with a search for lower states, in our DFT code, 2 runs (51 atoms): 20 to 36 s each on one H100.", "HSE06 single point of a reference in our DFT code (2 atoms): 7 s on 8 vCPUs (AMD EPYC).", "r²SCAN+rVV10 single point, with a search for lower states, in our DFT code, 3 runs (50 to 51 atoms): 40 to 138 s each on 8 vCPUs (AMD EPYC, AMD EPYC 9755, Intel Xeon).", "r²SCAN+rVV10 single point of a reference in our DFT code (2 atoms): 7 s on 8 vCPUs (Intel Xeon)."]}